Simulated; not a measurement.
{"formula": "MgNiP2O7", "space_group": "C2", "property": "electric field gradients and quadrupole couplings", "method": {"name": "r²SCAN+U (U = 2.4 eV on Ni)", "program": "our DFT code", "known_error": "In our tests on 74 crystals, none a known magnet or with a U, 83 quadrupole couplings lay typically 10% from the measured ones, but small ones can be far off, and in four salts with nearly degenerate d orbitals Fe's Mössbauer splittings were mostly 1.6 to 3 times too large."}, "notes": ["The gradients are for atoms at rest. Vzz is the tensor's principal value of largest size. A coupling is the size of eQVzz/h, for the isotope's tabulated quadrupole moment Q (Stone, IAEA, INDC(NDS)-0833, 2021). A site's number counts its element's sites in the structure's order.", "The gradient at Ni is less sure than the known error says. In our repeats of gradients over 0.3 × 10²¹ V/m² that passed our other checks, our DFT code's and VASP's sizes differed by over a quarter at 17 of 48 sites of Ni and 12 of 44 of Ir, against 4% of all others.", "The gradients are those of the magnetic state, whose order, uneven filling of the orbitals or slight distortion can give a site a gradient or an asymmetry that the structure's symmetry forbids. Where it makes a site's atoms differ, the largest is given. An NQR line leaves out the hyperfine field of that order, which would split it.", "The remaining notes are on the crystal's structure and ground state.", "In our tests on oxides of divalent Mn or Ni, the gap in r²SCAN with a U was mostly too narrow, by up to 1.8 eV.", "r²SCAN+U can choose the wrong magnetic order, or give one to a crystal that really has none."], "structure": {"cell": {"a": 6.446, "b": 8.27, "c": 4.492, "beta": 103.3}, "sites": [["Mg", "2a", 0, 0, 0], ["Ni", "2a", 0, 0.3737, 0], ["P", "4c", 0.2197, 0.692, 0.407], ["O", "2b", 0, 0.7093, 0.5], ["O", "4c", 0.12, 0.1867, 0.2854], ["O", "4c", 0.2216, 0.5372, 0.2256], ["O", "4c", 0.2333, 0.8433, 0.2179]], "relaxed_in": "r²SCAN+U (U = 2.4 eV on Ni)", "starting_structure": "a calculated one from the Materials Project"}, "values": {"sites": {"Mg": {"Vzz_1e21_V_per_m2": 2.02, "asymmetry": 0.2, "Vzz_axis": "at 73° to its shortest bond (to O)", "isotope": "25Mg", "quadrupole_coupling_size_MHz": 9.73, "highest_NQR_line_MHz": 2.9}, "Ni": {"Vzz_1e21_V_per_m2": 3.57, "asymmetry": 0.16, "isotope": "61Ni", "quadrupole_coupling_size_MHz": 14.0, "highest_NQR_line_MHz": 7.02}, "P": {"Vzz_1e21_V_per_m2": 6.64, "asymmetry": 0.02}, "O1": {"Vzz_1e21_V_per_m2": 15.3, "asymmetry": 0.11, "isotope": "17O", "quadrupole_coupling_size_MHz": 9.48, "highest_NQR_line_MHz": 2.84}, "O2": {"Vzz_1e21_V_per_m2": 9.7, "asymmetry": 0.54, "isotope": "17O", "quadrupole_coupling_size_MHz": 6.0, "highest_NQR_line_MHz": 1.71}, "O3": {"Vzz_1e21_V_per_m2": 9.41, "asymmetry": 0.63, "isotope": "17O", "quadrupole_coupling_size_MHz": 5.83, "highest_NQR_line_MHz": 1.64}, "O4": {"Vzz_1e21_V_per_m2": 9.15, "asymmetry": 0.59, "isotope": "17O", "quadrupole_coupling_size_MHz": 5.66, "highest_NQR_line_MHz": 1.6}}}, "ground_state": {"method": "r²SCAN+U", "program": "our DFT code", "energy_above_hull_meV_per_atom": 7, "magnetic_order": "antiferromagnetic"}, "run_times": {"this_property": ["Our DFT code, r²SCAN+U single point with electric field gradients (22 atoms, 180 k-points, spin-polarised): 36 s on 16 vCPUs (AMD EPYC)."]}}